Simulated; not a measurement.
{"formula": "LiTlMnI4", "space_group": "I-4", "property": "magnetocrystalline anisotropy and orbital moments", "method": {"name": "r²SCAN with spin–orbit coupling, in the projected form, by second variation", "program": "dft", "known_error": "On insulators with first-row d³ or high-spin d⁵ ions in our tests, it missed the measured anisotropy by up to 0.35 meV per magnetic atom. On eight of those in the DFT code, second variation missed by up to 0.13 meV, which was half of that crystal's measured value, and gave the wrong sign for one with a tiny anisotropy. r²SCAN has no unique form for spins that can tilt. On 60 random magnets with small cells, in the DFT code but with older PAW data and coarser k-meshes, the spin–orbit part in its multicollinear form, which we trust less, differed from the projected form's by a median of 21%, and had the other sign for 6. In the projected form, second variation came within 10% of self-consistent runs for 56 of the 58 of those that had both."}, "notes": ["In the calculated order, spins are opposed in all of the Mn–Mn pairs at 7.05 Å and in none at 7.74 Å. The real crystal's pattern can be another.", "Spin–orbit coupling is added to the collinear state by second variation. In r²SCAN the spin moments within atomic spheres are Mn ±4.50 μB. This calculation leaves out the U, so its moments and gap differ from the ground state's. Without spin–orbit coupling, and on a rough k-mesh, the gap is about 2.7 eV.", "With so heavy an element, second variation can be a third off a self-consistent result.", "None of the insulators with first-row d³ or high-spin d⁵ ions that we set against measurement had a measured anisotropy over 0.3 meV per magnetic atom. Where the calculated one was larger, PBE and r²SCAN have differed by as much as a factor of two or three.", "The anisotropy is for 0 K, and includes the dipolar energy. We haven't tested the orbital moments against measurements.", "The remaining notes are on the crystal's structure and ground state.", "In our tests on five chlorides and bromides, the gap in r²SCAN with a U was up to 1.5 eV too narrow.", "With spin–orbit coupling a gap in r²SCAN+U+rVV10 is usually too narrow, so it needn't be nearer the real one than the gap without.", "r²SCAN+U+rVV10 can choose the wrong magnetic order, or give one to a crystal that really has none."], "caution": "The crystal's structure or ground state is in some doubt; see the notes after the results.", "values": {"anisotropy_constant_MJ_per_m3": 0.47, "anisotropy_energy_meV_per_magnetic_atom": 0.77, "easy_axis": "c", "direction_is_clear_of_the_known_error": true, "orbital_moments_μB": {"spins along c": {"Mn": 0.04, "I": 0.001}, "spins along a": {"Mn": 0.018, "I": 0.002}}}, "structure": {"cell": {"a": 7.739, "c": 8.877}, "sites": [["Li", "2a", 0, 0, 0], ["Tl", "2b", 0, 0, 0.5], ["Mn", "2c", 0, 0.5, 0.25], ["I", "8g", 0.2002, 0.2224, 0.1612]], "relaxed_in": "r²SCAN+U+rVV10 (U = 1.7 eV on Mn)", "starting_structure": "a calculated one from the Alexandria database"}, "ground_state": {"method": "r²SCAN+U+rVV10", "program": "dft", "energy_above_hull_meV_per_atom": 69, "magnetic_order": "antiferromagnetic"}, "notes_on_the_results": {"notes": ["The easy axis is c. Spins at right angles to it, along a, cost 0.77 meV per magnetic atom more, so K = 0.47 MJ/m³.", "In meV per magnetic atom, the energy along a less that along c is made of +0.78 from spin–orbit coupling in second variation and −0.01 from the dipolar fields between the atoms (without a sample's shape). Half the change in each element's spin–orbit energy is Li +0.00, Tl −0.01, Mn +0.40, I +0.36. That splits what two elements cause together equally between them, and would add up to the first part if second order were exact.", "Orbital moments are means over a site's atoms, projected on orthogonalised (Löwdin) atomic orbitals, in second variation, and positive where parallel to the atom's spin.", "The dipolar part is summed over the spin density of the run without spin–orbit coupling. It leaves out each atom's field on itself, taking an atom to be all the points that lie nearest to it. With touching spheres as the atoms, it would be +0.00 meV per magnetic atom, in place of −0.01.", "In its projected form, r²SCAN sees the spin density only along the direction that is being tested, so a tilt of the spins away from that direction has no exchange field.", "The finest k-mesh has 216 points, with a smearing of 0.05 eV. The directions are compared by their free energies at that smearing. The PAW data and the cutoff, of 528 eV, are the defaults of the DFT code.", "The remaining notes are on the crystal's structure and ground state.", "The crystal's relaxation moved far from the starting structure.", "The spins lie 7.0 Å or more apart and hardly couple, so they would be paramagnetic at all but the lowest temperatures."]}, "run_times": {"this_property": ["r²SCAN single point (14 atoms, 3×3×3 k-mesh, spin-polarised): 11 s on 8 vCPUs (Intel Xeon).", "NumPy and SciPy, dipolar sum over the spin density: 8 s on 8 vCPUs (Intel Xeon).", "r²SCAN single point with force-theorem magnetic anisotropy, continued from the converged state (14 atoms, 3×3×3 k-mesh, 6×6×6 k-mesh for the non-self-consistent bands, spin-polarised): 2.1 min on 8 vCPUs (Intel Xeon).", "Together these used 19 vCPU-minutes."]}}